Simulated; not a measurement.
{"formula": "Ag6Mo10O33", "space_group": "P-1", "property": "point defect", "of": {"defect": "Cl on O's site", "site": ["O", "2i", 0.0373, 0.6201, 0.6264]}, "method": {"name": "r²SCAN supercell at one k-point, searched from several starting structures in PBEsol, corrected for its size, and set against HSE06's band edges", "program": "VASP 6.6.1, with our DFT code for the band edges and the permittivity, and pydefect 0.10.1 for the correction"}, "notes": ["The remaining notes are on the crystal's structure and ground state.", "r²SCAN puts Cu's and Ag's filled d levels too high, so such a compound's gap is typically 0.8 to 1.5 eV too narrow, and can close."], "caution": "Some of these results are doubtful; see the notes after them.", "structure": {"cell": {"a": 7.527, "b": 8.18, "c": 11.269, "alpha": 83.68, "beta": 77.36, "gamma": 74.75}, "sites": [["Ag", "2i", 0.1606, 0.478, 0.2098], ["Ag", "2i", 0.347, 0.0146, 0.2474], ["Ag", "2i", 0.494, 0.4472, 0.7621], ["Mo", "2i", 0.0678, 0.7647, 0.5074], ["Mo", "2i", 0.1505, 0.2041, 0.97], ["Mo", "2i", 0.182, -0.0007, 0.6842], ["Mo", "2i", 0.2904, 0.797, 0.9836], ["Mo", "2i", 0.4348, 0.2281, 0.4922], ["O", "1a", 0, 0, 0], ["O", "2i", 0.0302, 0.0115, 0.3764], ["O", "2i", 0.0373, 0.6201, 0.6264], ["O", "2i", 0.0993, 0.1713, 0.7742], ["O", "2i", 0.1054, 0.6686, 0.0218], ["O", "2i", 0.1787, 0.2122, 0.1181], ["O", "2i", 0.1778, 0.6512, 0.3814], ["O", "2i", 0.1864, 0.1756, 0.5188], ["O", "2i", 0.215, 0.8273, 0.7879], ["O", "2i", 0.2574, 0.3539, 0.8887], ["O", "2i", 0.2937, 0.8242, 0.5303], ["O", "2i", 0.327, 0.8006, 0.1301], ["O", "2i", 0.3484, 0.0065, 0.9208], ["O", "2i", 0.3915, 0.3826, 0.5917], ["O", "2i", 0.4049, 0.3306, 0.3531], ["O", "2i", 0.4432, 0.0148, 0.6216], ["O", "2i", 0.4839, 0.6509, 0.9147]], "relaxed_in": "r²SCAN", "starting_structure": "a calculated one from the Materials Project"}, "values": {"host_band_gap_eV": 3.12, "stable_charges": [1, 0, -1], "transition_levels": [{"charges": "+1/0", "above_valence_band_eV": 1.62, "below_conduction_band_eV": 1.49}, {"charges": "0/-1", "above_valence_band_eV": 2.72, "below_conduction_band_eV": 0.4}], "formation_energy_with_fermi_level_at_valence_band_top_eV": {"+1": -0.21, "0": 1.42, "-1": 4.13}, "formation_energy_with_fermi_level_in_mid_gap_eV": 1.35, "growth_for_these_energies": {"chemical_potentials_from_elements_at_0_K_eV": {"Cl": -1.28, "O": -1.07}, "in_equilibrium_with": ["the phases into which the crystal would decompose, in its place", "elemental Ag", "solid MoO₃ from the Materials Project", "solid Ag₄Mo₅O₁₇ (structure by analogy)", "solid AgCl from the Materials Project"]}, "unpaired_electrons": {"+1": 0, "0": 1, "-1": 0}, "capture_of_a_carrier": {"charge_before": 0, "captures": "hole", "zero_phonon_line_eV": 1.62, "relaxation_energy_eV": 0.67, "mean_phonon_energy_meV": 66, "huang_rhys_factor": null, "classical_barrier_to_nonradiative_capture_eV": 0.34, "emission_peak_if_radiative_eV": 0.96, "emission_width_at_300_K_eV": 0.53}}, "ground_state": {"method": "r²SCAN", "program": "our DFT code", "energy_above_hull_meV_per_atom": 15, "magnetic_order": "none"}, "notes_on_the_results": {"notes": ["Charges from +1 to −1 were calculated, in a supercell of 98 atoms whose images lie 9.5 Å apart. There, at one mean-value k-point, away from Γ, VASP relaxed twelve defect structures with PBEsol, and then, with r²SCAN, the best at each charge that the defect held. A relaxation stops, often at its first step in the second functional, once it is predicted to gain under 4 meV more in the first or 8 meV in the second, and that gain is counted. One that runs out of steps may have up to 50 meV left. The size correction (after Kumagai and Oba) uses a static permittivity of 12 to 30 by axis. Of three sites it is on the one that is lowest at a charge of +1, by 0.16 and 2.23 eV in PBEsol. Its other charges were started only there, and on another site its levels may differ. Of the 17 sites that O has, only three were calculated.", "Aligned by the mean electrostatic potential, HSE06's valence-band top lies 0.76 eV below r²SCAN's, and its conduction-band bottom 0.36 eV above r²SCAN's, whose gap is 2.00 eV with the supercell's settings. Unless it is said below, a deep level stays put while those edges move, so its depth changes by that edge's shift.", "At a charge of +1, it has 1 Mo at 2.32 Å and 1 Ag at 2.54 Å, where O had 1 Mo at 1.71 Å and 1 Ag at 2.32 Å, and lies 0.4 Å off the site. At a charge of 0, with one unpaired electron and 75% of the atoms' spin on one Mo, it has 1 Mo at 2.35 Å, 1 Ag at 2.50 Å and 1 O at 2.84 Å, where O had 1 Mo at 1.71 Å, 1 Ag at 2.32 Å and 1 O at 2.83 Å, and lies 0.4 Å off the site. At a charge of −1, it has 1 Mo at 2.39 Å, 1 Ag at 2.48 Å and 1 O at 2.87 Å, where O had 1 Mo at 1.71 Å, 1 Ag at 2.32 Å and 1 O at 2.83 Å, and lies 0.3 Å off the site.", "By these energies the crystal can't form from O₂ at 1000 K and 1 bar (−1.10 eV for O), so, of the growths that its competing phases allow, the one that needs the least of that gas is taken, whether or not it is the best. These energies put the crystal 15 meV per atom above its competing phases of other formulas, which is within the functional's error, so it is taken as level with them, which narrows the chemical potentials' range or fixes them.", "At a charge of 0 the defect can capture a hole from the valence-band top, which frees 1.62 eV. The atoms then move, by 4.4 amu^½ Å in mass-weighted distance, and give 0.67 eV to phonons, so the emission peaks at 0.96 eV. Of that relaxation, 0.24 eV is the correction for the cell's size, mostly for the ions' polarisation beyond it. The motion and its forces are only those within the cell. By the forces that set off that motion, the phonons' mean energy is 66 meV, and so the Huang–Rhys factor is 10. That makes the band 0.49 eV wide at half its height in the cold, and 0.53 eV at 300 K. The two states' parabolas cross 0.34 eV up, which is the classical barrier to capture without light. Any error in HSE06's gap passes into these energies. Stiff modes rule the phonons' mean energy, and far softer ones the atoms' motion, so that Huang–Rhys factor can't be trusted. The hole is taken from its band's edge, though by this method it first traps itself in this crystal, by 0.72 eV, which would lower the zero-phonon line by as much. In our tests in GaN, this method's emission peaks were 0.15 to 0.9 eV too low.", "With the Fermi level less than 0.21 eV above the valence-band top its energy is below zero, so it would form until it had pushed the Fermi level back. The supercell's shape and volume were held, and the strain around this Cl reaches its images, so the formation energies may be too high or too low.", "By this method, the last electron at a charge of −1 is bound hardly more deeply, if at all, than one that traps itself in the perfect crystal, which gains 0.36 eV with its self-interaction avoided. So it may belong or pass to the host, and that charge may not be stable. Only the nearest neighbours are listed, so longer bonds may be left out. In such a compound of Mo, HSE06's gap may be too wide as well as too narrow, and the levels' depths err with it. The edges' error also passes into the formation energies of charged states, and of those with a shallow or localised carrier."], "on_the_method": {"known_error": "Twenty donors' levels were 0.15 eV from measured ones on average, but the seven deeper than 0.1 eV were 0.4 off and the worst 1.4; formation energies were 0.5 eV off for Schottky and Frenkel pairs, nearly all in halides, and a like calculation of neutral oxygen vacancies was 0.8 eV off."}}, "run_times": {"this_property": ["Our DFT code, r²SCAN single point (49 atoms, 18 k-points): 11 s on 16 vCPUs (AMD EPYC).", "Our DFT code, HSE06 single point with band energies (49 atoms, 18 k-points, bands at 4 k-points): 8.1 min on 32 vCPUs (AMD EPYC).", "Our DFT code, r²SCAN single point with band energies (49 atoms, 32 k-points, bands at 4 k-points): 18 s on 16 vCPUs (AMD EPYC).", "Our DFT code, r²SCAN DFPT Γ-point phonons, permittivity and Born charges with their ground state (49 atoms, 32 k-points, further k-points of its own for the field's response): 8.8 min on 16 vCPUs (AMD EPYC).", "Our DFT code, r²SCAN DFPT Γ-point phonons with their ground state (49 atoms, 96 k-points): 34 min on 16 vCPUs (AMD EPYC).", "pydefect, finite-size charge corrections, 13 runs: 2 to 4 s each on 4 vCPUs (Intel Xeon), summing to 43 s.", "Its runs, timed or not, include those on the perfect crystal, and any on an element, but not those behind its hull of competing phases."]}}